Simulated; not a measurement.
{"title": "On NiCl₂(10-14) with one added NiCl₂ unit, one Ni atom takes 2 Me₂amd in exchange for the surface's halide", "sort": "ligand exchange", "process": "A model of a step in thermal atomic layer etching. Materials and reagents are varied systematically, so this pair needn't be a known or workable etch.", "surface": "NiCl₂(10-14) with one added NiCl₂ unit. The reacting atom is the added Ni. As prepared it has 4 Cl as neighbours, of which 1 Cl is terminal. But the starting surface here is a rebuilt form that a search found, 0.07 eV below the prepared one in r²SCAN+rVV10, in which the Ni atom has moved 2.9 Å and has 4 Cl as neighbours.", "notation": "Each energy is that of its equation's right side less the left, so it's negative where energy is released. What isn't in square brackets is a gas. Me₂amd is N,N'-dimethylacetamidinate.", "series": [{"series": "On chlorides, heavier halides and chlorinated surfaces, a metal atom takes 2 Me₂amd in exchange for the surface's halide", "what_changes": "the surface", "here": "NiCl₂(10-14) with one added NiCl₂ unit"}, {"series": "On NiCl₂(10-14) with one added NiCl₂ unit, one Ni atom takes 2 of an anionic ligand in exchange for the surface's halide", "what_changes": "the ligand", "here": "Me₂amd"}, {"series": "On NiCl₂(10-14) with one added NiCl₂ unit, one Ni atom takes one Me₂amd after another", "what_changes": "their number", "here": 2}, {"series": "On chlorides, heavier halides and chlorinated surfaces, a metal atom takes as many Me₂amd as its valence", "what_changes": "the surface", "here": "NiCl₂(10-14) with one added NiCl₂ unit"}], "method": {"slab": "The slab was cut from the crystal, at r²SCAN+rVV10's lattice, as a stoichiometric and nonpolar one whose ending the learned potential PET-MAD chose. Both its sides were relaxed in r²SCAN+rVV10 before its lowest atoms were held. One formula unit was then put on top, in the lowest place that the potential found, as a model of a rough surface. Its ions start in high spin, all parallel. The searches for lower electronic states keep that order, and no Hubbard U is used. For this record DFT relaxed all but the 18 held atoms of the slab's 75 (Ni₂₅Cl₅₀), in a periodic cell of 12.48 by 12.48 Å at 112° (1.44 nm²) that is 30 Å high.", "dft": "Plane-wave PAW DFT in our DFT code, with a cutoff of 570 eV (around which the plane waves fade out), the Γ point alone, Gaussian smearing of 0.02 eV and a dipole correction. Each gas is one molecule in a box, at the same cutoff. Structures were converged on r²SCAN+rVV10's own forces, to 0.03 eV/Å unless a doubt says otherwise, by our optimiser, in which a learned potential only chooses the next point. Each energy is then a single point with a search for lower electronic states, magnetic ones included. The values in HSE06-D3(BJ), rev-vdW-DF2, RPBE and ωB97M-V are such single points on r²SCAN+rVV10's structures, and not those methods' own minima or saddles. RPBE has no dispersion term, so can put a state that dispersion binds, as it does a large adsorbed molecule, far too high.", "search": "Each changed surface was searched with the potential PET-MAD-S 1.6, learned from r²SCAN without spin, with D3(BJ) added, in 288 to 576 relaxations from random starts, short hot dynamics, ligands placed anew and hops of anions. That potential was shown Mg in place of Ni, and Zn for the reacting atom, and in a second search Ni itself there, for low spin. The lowest forms were then annealed and ranked again by a second learned potential, for further starts. Only forms in which every ligand is whole and bonded to the reacting atom, and no other metal atom has moved by over 1.6 Å, were counted. Those counts include a deeper search, from new starts and with more moves of anions, for the surface with 2 Me₂amd on its Ni atom and 2 Cl fewer and the surface without its Ni atom and 2 Cl. The vacancy was also searched without the limit on moves, which gained 0.1 eV at most. More starts were then made from these states' forms and their relatives' (with other ligands, or more or fewer, on this slab or a like one), and most were first relaxed and ranked with a second learned potential. Such a start led DFT to the given form of [the starting surface]. This record's counts and times leave out that ranking, and the starts that weren't kept. Molecules' shapes and spins were searched with the learned potential OrbMol-v2. DFT relaxed the lowest one or few of each, and its own lowest is given. A lower form may exist.", "crystal": "The bulk crystal is NiCl₂ in the space group R-3m, relaxed in r²SCAN+rVV10, with a 7×7×7 mesh of k-points. It starts as a ferromagnet, and its largest moment in μB ends at 1.7 in HSE06-D3(BJ), 1.5 in RPBE, 1.4 in rev-vdW-DF2, 1.6 in r²SCAN+rVV10 and 1.7 in ωB97M-V."}, "known_errors": ["This sort missed our check against the temperatures at which chlorosilanes and TiCl₄ begin to etch fluoride powders, which tests only an order. Over 17 cases, the energy of an atom's whole removal from one flat face in r²SCAN+rVV10 put 28 of 38 like pairs (74%) in the measured order, where the mark was 75% and chance gives 50%. Those cases rest on seven slabs, and no other ligand or sort of surface was tested.", "A search with twice the effort and another seed led DFT to a form of one of the changed surfaces over 0.1 eV lower in 11 of 46 repeated cases (by up to 1.33 eV). Those repeats were made without any deeper search. On halides, slabs with 1.5 to 2.1 times the atoms changed 12 cases' energies by 0.076 eV on average (2.1% of their mean size), and by at most 0.22. VASP, on the same structures and where it found the same total moments, changed 26 cases' energies by 0.035 eV on average (1.3% of their mean size), and by at most 0.18. A finer k-mesh changed 24 cases' energies by 0.007 eV on average (0.2% of their mean size), and by at most 0.08.", "With two or more ligands on the atom, one search alone can miss a far lower form. ", "Molecules and crystals passed our check of the changes between like cases, against measured or tabulated enthalpies, which include the vibrations that these energies lack. r²SCAN+rVV10's mean errors, with their shares of the enthalpies' mean size, were 0.17 eV (5%) for 19 sublimations of halides, 0.10 eV (9%) for 13 gaseous dimers and adducts, 0.31 eV (33%) for 9 gas reactions that each exchange two to four F for Cl (half of it from InF₃ alone) and 0.33 eV (35%) for 4 reactions that form gaseous acetylacetonates. In the first two groups its values mostly lie above the enthalpies. On r²SCAN+rVV10's structures the four shares were 4, 8, 50 and 52% in HSE06-D3(BJ); 11, 10, 39 and 46% in rev-vdW-DF2; 43, 42, 41 and 53% in RPBE; 4, 5, 35 and 24% in ωB97M-V.", "Energies are electronic ones, extrapolated to no smearing, with no zero-point, thermal or entropy terms and no spin–orbit coupling. They hold for this slab and coverage, and the slab's size wasn't varied for this case.", "These are differences between minima. No barrier was calculated, nor any decomposition of the ligands, and each gas is the one written molecule, though some would condense or form larger ones."], "values": [{"quantity": "energy to take up the last ligand from its acid", "definition": "[the surface with 1 Me₂amd on its Ni atom and 1 Cl fewer] + H(Me₂amd) → [the surface with 2 Me₂amd on its Ni atom and 2 Cl fewer] + HCl", "eV": {"r²SCAN+rVV10": -0.08, "HSE06-D3(BJ)": 0.2, "rev-vdW-DF2": -0.72, "RPBE": 0.33}, "agreement": "The 3 methods with dispersion disagree on the sign, and span 0.92 eV. RPBE, without dispersion, has the opposite sign to r²SCAN+rVV10."}, {"quantity": "energy for the atom to leave with its ligands", "definition": "[the surface with 2 Me₂amd on its Ni atom and 2 Cl fewer] → [the surface without its Ni atom and 2 Cl] + Ni(Me₂amd)₂", "eV": {"r²SCAN+rVV10": 2.66, "HSE06-D3(BJ)": 2.45, "rev-vdW-DF2": 2.45, "RPBE": 0.3}, "agreement": "The 3 methods with dispersion agree on the sign, and span 0.21 eV, or 8% of r²SCAN+rVV10's value. RPBE, without dispersion, has the same sign as r²SCAN+rVV10."}, {"quantity": "energy for the atom to leave as its plain halide", "definition": "[the starting surface] → [the surface without its Ni atom and 2 Cl] + NiCl₂", "eV": {"r²SCAN+rVV10": 1.54, "HSE06-D3(BJ)": 1.44, "rev-vdW-DF2": 1.03, "ωB97M-V": 1.49}}, {"quantity": "energy of the whole removal from this site", "definition": "[the starting surface] + 2 H(Me₂amd) → [the surface without its Ni atom and 2 Cl] + Ni(Me₂amd)₂ + 2 HCl", "eV": {"r²SCAN+rVV10": 1.86, "HSE06-D3(BJ)": 2.01, "rev-vdW-DF2": 0.95, "ωB97M-V": 2.02}}, {"quantity": "energy of the whole removal from the bulk crystal", "definition": "[one Ni atom's share of the bulk crystal] + 2 H(Me₂amd) → Ni(Me₂amd)₂ + 2 HCl", "eV": {"r²SCAN+rVV10": 2.93, "HSE06-D3(BJ)": 3.13, "rev-vdW-DF2": 1.95, "RPBE": 1.41, "ωB97M-V": 3.14}, "agreement": "The 4 methods with dispersion agree on the sign, and span 1.19 eV, or 41% of r²SCAN+rVV10's value. RPBE, without dispersion, has the same sign as r²SCAN+rVV10."}], "notes": ["For the surface with 2 Me₂amd on its Ni atom and 2 Cl fewer, a form whose total moment is 2 μB larger lies only 0.08 eV higher in r²SCAN+rVV10. The other methods didn't calculate it.", "With 2 Me₂amd, the Ni atom has moved 3.6 Å from its place in the rebuilt surface.", "In rev-vdW-DF2 a slab has next to no gap where r²SCAN+rVV10 gives it one, so those values are less sure.", "RPBE's values are less sure, since the program warned of the starting surface (lower energy magnetic state)."], "states": {"about": "All of these are r²SCAN+rVV10's, unless a key names another method. An atom's number is its place in the cell, and a bonded neighbour is any atom within about 1.3 times the sum of the covalent radii. Atoms' moments are Hirshfeld's. A slab's gap and edges are those of the whole thin slab at its k-points, surface states and underside included, so they aren't the material's own. Where a molecule has no bound empty level, its LUMO is a state of its box. The dipole is the whole cell's, and is positive where its positive end is on top. Numbers differ from state to state. Positions are those of the reacting atom, its ligands and their bonded neighbours, or of the atoms around a vacancy, with the vacuum along +z.", "each": [{"state": "the starting surface", "formula": "Ni₂₅Cl₅₀", "other_starts_relaxed_by_dft_lie_higher_by_eV": [0.07], "bonded_neighbours_Å": {"Ni73": "Cl74 2.17, Cl75 2.17, Cl66 2.31, Cl57 2.39"}, "bonds_that_tie_it_to_the_surface_Å": {"Ni73": [2.17, 2.17, 2.31, 2.39]}, "bader_charges_e": {"Ni73": 1.08}, "moments_muB": {"cell": 50.0, "Ni73": 1.66, "sizes on the other Ni": "1.59 to 1.62"}, "gap_eV": {"r²SCAN+rVV10": 1.29, "HSE06-D3(BJ)": 3.14}, "band_edges_from_the_vacuum_eV": {"r²SCAN+rVV10": {"highest_filled": -6.88, "lowest_empty": -5.59}, "HSE06-D3(BJ)": {"highest_filled": -7.68, "lowest_empty": -4.53}}, "dipole_e_Å": -0.1, "positions_Å": "Cl57 4.58 16.04 13.82; Cl66 2.78 13.38 14.08; Ni73 3.72 14.78 15.66; Cl74 5.49 13.60 16.13; Cl75 1.97 15.98 16.12"}, {"state": "the surface with 1 Me₂amd on its Ni atom and 1 Cl fewer", "formula": "Ni₂₅C₄H₉N₂Cl₄₉", "other_starts_relaxed_by_dft_lie_higher_by_eV": [0.0, 0.35, 0.35, 0.37, 0.67, 0.77], "bonded_neighbours_Å": {"Ni72": "N79 1.95, N75 2.03, Cl74 2.19, Cl73 2.29"}, "bonds_that_tie_it_to_the_surface_Å": {"Ni72": [2.19, 2.29]}, "ligands'_bonds_to_metal_atoms_Å": ["Me₂amd: N75–Ni22 2.08, N75–Ni72 2.03, N79–Ni72 1.95"], "rise_from_its_starting_place_Å": 0.31, "bader_charges_e": {"Ni72": 1.07, "N75": -1.17, "N79": -1.29, "sum over the ligands": -0.34}, "moments_muB": {"cell": 50.0, "Ni72": 1.6, "N75": 0.18, "sizes on the other Ni": "1.59 to 1.62"}, "gap_eV": {"r²SCAN+rVV10": 1.51, "HSE06-D3(BJ)": 3.33}, "dipole_e_Å": 0.83}, {"state": "the surface with 2 Me₂amd on its Ni atom and 2 Cl fewer", "formula": "Ni₂₅C₈H₁₈N₄Cl₄₈", "other_starts_relaxed_by_dft_lie_higher_by_eV": [0.01, 0.08, 0.08, 0.08, 0.58, 0.62], "bonded_neighbours_Å": {"Ni72": "N74 1.87, N93 1.87, N78 1.93, N89 1.93, C91 2.34, C76 2.34"}, "bonds_that_tie_it_to_the_surface_Å": {"Ni72": "none"}, "ligands'_bonds_to_metal_atoms_Å": ["Me₂amd: N74–Ni72 1.87, N78–Ni24 2.12, N78–Ni72 1.93", "Me₂amd: N89–Ni23 2.12, N89–Ni72 1.93, N93–Ni72 1.87"], "rise_from_its_starting_place_Å": 0.49, "bader_charges_e": {"Ni72": 0.93, "N74": -1.29, "N78": -1.13, "N89": -1.13, "N93": -1.29, "sum over the ligands": -0.63}, "moments_muB": {"cell": 48.0, "Ni72": 0.07, "sizes on the other Ni": "1.57 to 1.62"}, "gap_eV": {"r²SCAN+rVV10": 0.55, "HSE06-D3(BJ)": 2.74}, "band_edges_from_the_vacuum_eV": {"r²SCAN+rVV10": {"highest_filled": -4.02, "lowest_empty": -3.48}, "HSE06-D3(BJ)": {"highest_filled": -5.21, "lowest_empty": -2.47}}, "dipole_e_Å": 1.43, "positions_Å": "Ni23 5.00 13.59 13.78; Ni24 7.86 11.66 13.78; Ni72 7.11 13.63 16.15; N74 8.95 13.59 16.46; C75 10.01 14.51 16.78; C76 9.02 12.30 16.39; C77 10.15 11.41 16.77; N78 7.80 11.85 15.89; C79 7.24 10.68 16.57; H80 10.06 15.28 16.02; H81 9.81 14.99 17.74; H82 10.98 14.01 16.83; H83 10.07 10.46 16.25; H84 11.11 11.87 16.52; H85 10.13 11.21 17.84; H86 6.98 10.92 17.61; H87 7.94 9.84 16.57; H88 6.34 10.36 16.04; N89 5.20 13.60 15.89; C90 4.32 12.64 16.57; C91 5.16 14.91 16.38; C92 3.92 15.62 16.77; N93 6.38 15.33 16.45; C94 6.83 16.65 16.78; H95 3.28 12.98 16.57; H96 4.36 11.70 16.04; H97 4.65 12.49 17.61; H98 3.06 15.20 16.25; H99 3.75 15.53 17.85; H100 4.00 16.69 16.53; H101 7.18 16.69 17.81; H102 6.04 17.39 16.64; H103 7.66 16.92 16.12"}, {"state": "H(Me₂amd)", "formula": "C₄H₁₀N₂", "other_starts_relaxed_by_dft_lie_higher_by_eV": [0.05], "bonded_neighbours_Å": {"H1": "N2 1.00"}, "bader_charges_e": {"H1": 0.39, "N6": -1.24}}, {"state": "HCl", "formula": "HCl", "bonded_neighbours_Å": {"H1": "Cl2 1.28"}, "bader_charges_e": {"H1": 0.29, "Cl2": -0.29}}, {"state": "the surface without its Ni atom and 2 Cl", "formula": "Ni₂₄Cl₄₈", "other_starts_relaxed_by_dft_lie_higher_by_eV": [0.0], "bonded_neighbours_Å": {"Cl57": "Ni16 2.41, Ni22 2.41, Ni23 2.41", "Cl65": "Ni22 2.30, Ni23 2.30", "Ni22": "Cl64 2.30, Cl65 2.30, Cl46 2.32, Cl55 2.41, Cl57 2.41", "Ni23": "Cl60 2.30, Cl65 2.30, Cl48 2.32, Cl72 2.41, Cl57 2.41", "Cl72": "Ni19 2.41, Ni23 2.41, Ni24 2.41", "Ni24": "Cl60 2.30, Cl61 2.30, Cl58 2.32, Cl72 2.41, Cl59 2.41", "Ni19": "Cl53 2.38, Cl50 2.39, Cl51 2.39, Cl58 2.39, Cl48 2.39, Cl72 2.41"}, "moments_muB": {"cell": 48.0, "sizes on the other Ni": "1.59 to 1.62"}, "gap_eV": {"r²SCAN+rVV10": 1.77, "HSE06-D3(BJ)": 3.66}, "dipole_e_Å": -0.01, "positions_Å": "Ni19 12.09 2.51 11.15; Ni22 6.80 3.92 13.48; Ni23 9.66 1.99 13.48; Ni24 12.52 0.06 13.48; Cl57 9.17 4.35 13.55; Cl65 7.41 1.73 13.86; Cl72 12.03 2.42 13.55"}, {"state": "Ni(Me₂amd)₂", "formula": "NiC₈H₁₈N₄", "other_starts_relaxed_by_dft_lie_higher_by_eV": [0.43], "bonded_neighbours_Å": {"Ni1": "N21 1.89, N6 1.89, N17 1.89, N2 1.89, C19 2.28, C4 2.28"}, "bader_charges_e": {"Ni1": 0.9, "N2": -1.23, "N6": -1.23, "N17": -1.23, "N21": -1.23}, "homo_lumo_gap_eV": {"r²SCAN+rVV10": 2.26, "HSE06-D3(BJ)": 4.23}, "positions_Å": "Ni1 8.51 9.50 10.50; N2 7.40 10.45 11.70; C3 7.42 11.77 12.27; C4 7.33 9.35 12.45; C5 7.01 9.32 13.91; N6 7.66 8.30 11.70; C7 8.00 7.02 12.25; H8 7.28 12.50 11.48; H9 8.36 12.00 12.78; H10 6.61 11.91 12.99; H11 6.23 10.04 14.15; H12 6.67 8.33 14.22; H13 7.89 9.57 14.50; H14 7.21 6.65 12.91; H15 8.94 7.02 12.81; H16 8.10 6.30 11.44; N17 9.62 8.55 9.29; C18 9.58 7.23 8.72; C19 9.68 9.64 8.54; C20 9.98 9.67 7.08; N21 9.35 10.69 9.29; C22 9.02 11.98 8.75; H23 9.75 6.49 9.51; H24 10.37 7.09 7.97; H25 8.62 7.00 8.25; H26 10.27 10.67 6.75; H27 9.10 9.37 6.51; H28 10.78 8.97 6.84; H29 9.80 12.35 8.07; H30 8.07 11.98 8.20; H31 8.94 12.70 9.56"}, {"state": "NiCl₂", "formula": "NiCl₂", "bonded_neighbours_Å": {"Ni1": "Cl3 2.04, Cl2 2.04"}, "bader_charges_e": {"Ni1": 0.99, "Cl3": -0.49}, "moments_muB": {"molecule": 2.0, "Ni1": 1.55, "Cl2": 0.22, "Cl3": 0.22}}]}, "run_times": ["r²SCAN+rVV10 relaxation in our DFT code, with the learned potential PET-MAD choosing the steps, 19 runs (72 to 103 atoms): 136 to 1,715 s each on 16 vCPUs (AMD EPYC, Intel Xeon, Intel Xeon 6975P-C).", "r²SCAN+rVV10 single point in our DFT code, with a search for lower electronic states, 19 runs (72 to 103 atoms): 109 to 950 s each on 16 vCPUs (AMD EPYC, AMD EPYC 9755, Intel Xeon, Intel Xeon 6975P-C).", "search for low forms with the learned potential PET-MAD and D3(BJ), 9 runs (72 to 103 atoms): 688 to 2,055 s each on 16 vCPUs (AMD EPYC, Intel Xeon).", "search for low forms with the learned potential PET-MAD and D3(BJ) (75 atoms): 799 s on 32 vCPUs (AMD EPYC).", "rev-vdW-DF2 single point in our DFT code, with a search for lower electronic states, 4 runs (72 to 103 atoms): 93 to 314 s each on 16 vCPUs (AMD EPYC, AMD EPYC 9755).", "RPBE single point in our DFT code, with a search for lower electronic states, 4 runs (72 to 103 atoms): 63 to 154 s each on 16 vCPUs (AMD EPYC, AMD EPYC 9755, Intel Xeon).", "HSE06-D3(BJ) single point in our DFT code, with a search for lower electronic states (75 atoms): 23 s on one H100.", "ωB97M-V single point in our DFT code, with a search for lower electronic states (75 atoms): 65 s on one H100.", "anneals by molecular dynamics, and relaxations with a learned potential, and not DFT, 4 runs (72 to 103 atoms): 84 to 115 s each on one shared H100.", "HSE06-D3(BJ) single point in our DFT code, with a search for lower electronic states, 2 runs (89 to 103 atoms): 728 to 1,859 s each on 16 vCPUs (Intel Xeon, Intel Xeon 6975P-C).", "ωB97M-V single point in our DFT code, with a search for lower electronic states (89 atoms): 2,684 s on 16 vCPUs (Intel Xeon 6975P-C).", "search for a molecule's low forms with the learned potential OrbMol-v2, 4 runs (2 to 31 atoms): 9 to 216 s each on 8 vCPUs (AMD EPYC, Intel Xeon).", "r²SCAN+rVV10 relaxation of a molecule in our DFT code, with the learned potential OrbMol-v2 choosing the steps, 6 runs (2 to 31 atoms): 13 to 485 s each on 16 vCPUs (AMD EPYC, Intel Xeon).", "r²SCAN+rVV10 single point of a molecule in our DFT code, with a search for lower electronic states, 4 runs (2 to 16 atoms): 37 to 88 s each on 8 vCPUs (AMD EPYC).", "rev-vdW-DF2 single point of a molecule in our DFT code, with a search for lower electronic states, 3 runs (2 to 16 atoms): 21 to 54 s each on 8 vCPUs (AMD EPYC).", "RPBE single point of a molecule in our DFT code, with a search for lower electronic states, 3 runs (2 to 16 atoms): 9 to 29 s each on 8 vCPUs (AMD EPYC).", "HSE06-D3(BJ) single point of a molecule in our DFT code, with a search for lower electronic states (16 atoms): 27 s on 16 vCPUs (AMD EPYC).", "ωB97M-V single point of a molecule in our DFT code, with a search for lower electronic states (16 atoms): 129 s on 16 vCPUs (AMD EPYC).", "HSE06-D3(BJ) single point of a molecule in our DFT code, with a search for lower electronic states (2 atoms): 17 s on 8 vCPUs (AMD EPYC).", "ωB97M-V single point of a molecule in our DFT code, with a search for lower electronic states (2 atoms): 60 s on 8 vCPUs (AMD EPYC).", "HSE06-D3(BJ) single point in our DFT code, with a search for lower electronic states (72 atoms): 20 s on one H200.", "ωB97M-V single point in our DFT code, with a search for lower electronic states (72 atoms): 67 s on one H200.", "r²SCAN+rVV10 single point of a molecule in our DFT code, with a search for lower electronic states, 2 runs (31 atoms): 81 to 98 s each on 16 vCPUs (AMD EPYC).", "rev-vdW-DF2 single point of a molecule in our DFT code, with a search for lower electronic states (31 atoms): 38 s on 16 vCPUs (AMD EPYC).", "RPBE single point of a molecule in our DFT code, with a search for lower electronic states (31 atoms): 30 s on 16 vCPUs (AMD EPYC).", "HSE06-D3(BJ) single point of a molecule in our DFT code, with a search for lower electronic states, 2 runs (3 to 31 atoms): 13 to 23 s each on one H200.", "ωB97M-V single point of a molecule in our DFT code, with a search for lower electronic states, 2 runs (3 to 31 atoms): 22 to 34 s each on one H200.", "r²SCAN+rVV10 single point of the bulk crystal in our DFT code, with a search for lower electronic states (3 atoms): 4 s on 16 vCPUs (AMD EPYC).", "rev-vdW-DF2 single point of the bulk crystal in our DFT code, with a search for lower electronic states (3 atoms): 5 s on 16 vCPUs (AMD EPYC).", "RPBE single point of the bulk crystal in our DFT code, with a search for lower electronic states (3 atoms): 4 s on 16 vCPUs (AMD EPYC).", "HSE06-D3(BJ) single point of the bulk crystal in our DFT code, with a search for lower electronic states (3 atoms): 46 s on 16 vCPUs (AMD EPYC).", "ωB97M-V single point of the bulk crystal in our DFT code, with a search for lower electronic states (3 atoms): 14 s on one H200."]}